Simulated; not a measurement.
{"formula": "SrNi3Sn2", "space_group": "P6_3/mmc", "property": "Bader charges", "method": {"name": "r²SCAN, with Bader's analysis of the density", "program": "our DFT code", "known_error": "In our tests on over 100 crystals, our DFT code's and VASP's mean charges of an element differed by 0.01 e in the median, and by about 0.3 e at most, in perchlorates, where our DFT code's match a calculation with all the electrons."}, "notes": ["Sites are numbered by element in the order of the structure's list, and are given only where an element's atoms differ by 0.05 e or more.", "A Bader charge is not an oxidation state: in a salt it's usually smaller, and in an alloy it also counts how the atoms share the space.", "Our own script averages the atoms' charges, and gives any maximum of the density on a bond between two like atoms of a non-metal or metalloid to those atoms.", "Electrons between the atoms, as in an electride, count as an atom's unless the density has a maximum there.", "The values leave out spin–orbit coupling."], "values": {"mean_charges_e": {"Sr": 1.37, "Ni": -0.33, "Sn": -0.18}, "charges_of_unlike_sites_e": {"Ni1": -0.08, "Ni2": -0.46}, "mean_basin_volumes_Å3": {"Sr": 20.4, "Ni": 15.3, "Sn": 25.3}}, "structure": {"cell": {"a": 4.241, "c": 15.022}, "sites": [["Sr", "2b", 0, 0, 0.25], ["Ni", "2a", 0, 0, 0], ["Ni", "4f", "1/3", "2/3", 0.0684], ["Sn", "4f", "1/3", "2/3", 0.5984]], "relaxed_in": "r²SCAN", "starting_structure": "a calculated one from the Alexandria database"}, "ground_state": {"method": "r²SCAN", "program": "our DFT code", "energy_above_hull_meV_per_atom": 47, "magnetic_order": "none"}, "run_times": {"this_property": ["Our DFT code, r²SCAN single point with Bader charges (12 atoms, 576 k-points): 40 s on 4 vCPUs (AMD EPYC)."]}}